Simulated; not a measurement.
{"formula": "Re2O7", "space_group": "P2_12_12_1", "property": "relaxed structure and ground state", "method": {"name": "PBE+D3", "program": "dft", "in_general": "The crystal is relaxed with density functional theory in a plane-wave PAW code, using PBE+D3, with spin. That is PBE, a GGA functional, with the D3(BJ) correction for dispersion forces. DFT starts from a learned potential's guess (PET-MAD or PET-OMat) where that lies near the starting structure, and from the starting structure too where the guess goes far. A few collinear magnetic orders are tried wherever a moment survives, and the relaxation keeps the starting symmetry unless such an order lowers it. All this is at 0 K, for perfectly ordered crystals, without zero-point energy, spin–orbit coupling or a Hubbard U."}, "caution": "Some of these results are doubtful; see the notes after them.", "values": {"volume_Å3_per_atom": 14.93, "density_g_per_cm3": 5.99, "formation_energy_eV_per_atom": -1.553, "band_gap_eV": 2.86, "least_direct_gap_eV": 2.86, "magnetic_order": "none"}, "structure": {"cell": {"a": 5.505, "b": 12.666, "c": 15.411}, "sites": [["Re", "4a", 0.0632, 0.2326, 0.1379], ["Re", "4a", 0.0654, 0.4742, 0.8674], ["Re", "4a", 0.1752, 0.0262, 0.8584], ["Re", "4a", 0.1903, 0.7807, 0.1364], ["O", "4a", 0.0022, 0.2572, 0.2731], ["O", "4a", 0.0098, 0.5025, 0.7343], ["O", "4a", 0.0142, 0.2122, 0.0302], ["O", "4a", 0.0088, 0.4445, 0.9734], ["O", "4a", 0.0555, 0.7394, 0.0428], ["O", "4a", 0.0301, 0.9895, 0.9514], ["O", "4a", 0.05, 0.2902, 0.6515], ["O", "4a", 0.0675, 0.0475, 0.348], ["O", "4a", 0.2239, 0.0834, 0.6303], ["O", "4a", 0.2321, 0.839, 0.3609], ["O", "4a", 0.2377, 0.422, 0.3747], ["O", "4a", 0.238, 0.6303, 0.3367], ["O", "4a", 0.2395, 0.8733, 0.664], ["O", "4a", 0.2572, 0.3379, 0.1382]], "relaxed_in": "PBE+D3", "starting_structure": "a measured one from the Crystallography Open Database", "before_relaxation": {"space_group": "P2_12_12_1", "cell": {"a": 5.448, "b": 12.508, "c": 15.196}, "sites": [["Re", "4a", 0.0629, 0.2326, 0.1363], ["Re", "4a", 0.0656, 0.4749, 0.8697], ["Re", "4a", 0.1745, 0.0262, 0.8573], ["Re", "4a", 0.192, 0.7803, 0.1365], ["O", "4a", 0.011, 0.2522, 0.2725], ["O", "4a", 0.013, 0.5006, 0.7349], ["O", "4a", 0.017, 0.2157, 0.0273], ["O", "4a", 0.019, 0.4482, 0.9747], ["O", "4a", 0.033, 0.7372, 0.0437], ["O", "4a", 0.037, 0.9853, 0.9504], ["O", "4a", 0.042, 0.2904, 0.65], ["O", "4a", 0.079, 0.052, 0.3421], ["O", "4a", 0.217, 0.0837, 0.6313], ["O", "4a", 0.231, 0.8386, 0.3622], ["O", "4a", 0.234, 0.4191, 0.3822], ["O", "4a", 0.238, 0.6261, 0.3375], ["O", "4a", 0.245, 0.8753, 0.6628], ["O", "4a", 0.25, 0.3394, 0.1359]]}}, "measured": ["Measured at an unlisted temperature: a = 5.448 Å, b = 12.508 Å and c = 15.196 Å (Krebs et al., Inorganic Chemistry 8, 436, 1969; COD 4343785). The relaxed volume is 3.8% larger. In the measured cell, the relaxed fractional coordinates put every atom within 0.13 Å of its measured place."], "notes_on_the_results": {"notes": ["Relaxed Re₂O₇: space group P2_12_12_1, 72 atoms in the primitive cell, 14.93 Å³ per atom, 5.99 g/cm³", "Neighbours: Re1 and Re2 have 6 O (3 at 1.70 to 1.77 and 3 at 2.10 to 2.16 Å) [ReO₆ octahedron, uneven bonds, angles 77 to 103°]. Re3 and Re4 have 4 O at 1.70 to 1.79 Å [ReO₄ tetrahedron]. O1, O2, O9, O10, O12 and O13 have 2 Re (1 at 1.77 to 1.79 and 1 at 2.10 to 2.16 Å) (146 to 153° apart). O3, O4, O5, O6, O7, O8, O11 and O14 have 1 Re at 1.70 to 1.71 Å. The shortest Re–Re distance is 3.73 Å.", "The strongest bonds, judged by their lengths, form layers, and the shortest contact between those is O–O at 3.00 Å.", "Formation energy: −1.553 eV per atom, from hcp Re (space group P6_3/mmc) and O₂ molecules.", "D3's coefficients for Re aren't steady in this crystal. As its lengths go from 85% to 102%, their change moves D3's energy by 39 meV per atom, by the program s-dftd3. In our tests of HSE06+D3, crystals in which it moved by over 8 meV per atom typically came out 2% larger in volume than in r²SCAN+rVV10, and others 3% smaller. So this cell and its energy may be false.", "Magnetism: no moments survive from a start with parallel spins.", "Band gap (PBE+D3): 2.86 eV, direct, at Γ. The conduction bands are as low at the zone-boundary point k = (0, 0.5, 0), to within 0.01 eV. Here k is in the reciprocal axes of the conventional cell."], "on_the_method": {"caveats": ["D3's coefficients for Re aren't steady in this crystal. As its lengths go from 85% to 102%, their change moves D3's energy by 39 meV per atom, by the program s-dftd3. In our tests of HSE06+D3, crystals in which it moved by over 8 meV per atom typically came out 2% larger in volume than in r²SCAN+rVV10, and others 3% smaller. So this cell and its energy may be false.", "D3's coefficients change steeply with this crystal's size, which may have given it a false cell, energy, modulus or magnetic order."]}}, "run_times": {"this_calculation": ["The learned potential PET-MAD, first guess at the structure, which DFT may not use (72 atoms): 17 s on 4 vCPUs (Intel Xeon).", "PBE+D3 single point (72 atoms, 12 k-points, spin-polarised): 30 s on 16 vCPUs (AMD EPYC).", "PBE+D3 relaxation, 2 runs (72 atoms): 55 s (12 k-points, 9 steps) and 92 s (40 k-points, 3 steps) on 16 vCPUs.", "PBE+D3 single point with band energies, 2 runs (72 atoms, 8 k-points): 58 s (bands at 15 k-points) and 65 s (bands at 39 k-points) on 16 vCPUs.", "s-dftd3, D3 dispersion energies at several volumes (72 atoms): 1 s on 4 vCPUs (Intel Xeon).", "Together these used 81 vCPU-minutes."]}}